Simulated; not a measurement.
{"formula": "Ag11In9", "space_group": "P2/m", "property": "electric field gradients and quadrupole couplings", "method": {"name": "r²SCAN", "program": "dft", "known_error": "In our tests on 74 crystals, 83 quadrupole couplings of various elements lay typically 10% from the measured ones, and within 25% four times in five, though small ones can be far off."}, "notes": ["The gradients are for atoms at rest. Vzz is the tensor's principal value of largest size. A coupling is the size of eQVzz/h, for the isotope's tabulated quadrupole moment Q (Stone, IAEA, INDC(NDS)-0833, 2021). A site's number counts its element's sites in the structure's order.", "Spin–orbit coupling is left out, which can move the gradients at and beside In. In our tests it moved some heavy elements' by next to nothing, and Bi's in Bi₂Se₃ by over half."], "caution": "Some of these results are doubtful; see the notes after them.", "values": {"sites": {"Ag1": {"Vzz_1e21_V_per_m2": 7.67, "asymmetry": 0.9}, "Ag2": {"Vzz_1e21_V_per_m2": -4.2, "asymmetry": 0.41}, "Ag3": {"Vzz_1e21_V_per_m2": -4.2, "asymmetry": 0.18}, "Ag4": {"Vzz_1e21_V_per_m2": -3.65, "asymmetry": 0.04}, "Ag5": {"Vzz_1e21_V_per_m2": 2.49, "asymmetry": 0.63}, "Ag6": {"Vzz_1e21_V_per_m2": 3.1, "asymmetry": 0.38}, "Ag7": {"Vzz_1e21_V_per_m2": -2.12, "asymmetry": 0.27}, "In1": {"Vzz_1e21_V_per_m2": -9.79, "asymmetry": 0.93, "Vzz_axis": "at 20° to its shortest bond (to Ag)", "isotope": "115In", "quadrupole_coupling_size_MHz": 183, "highest_NQR_line_MHz": 28.2}, "In2": {"Vzz_1e21_V_per_m2": -8.56, "asymmetry": 0.18, "Vzz_axis": "towards a neighbouring Ag", "isotope": "115In", "quadrupole_coupling_size_MHz": 160, "highest_NQR_line_MHz": 26.6}, "In3": {"Vzz_1e21_V_per_m2": -9.5, "asymmetry": 0.85, "Vzz_axis": "along b", "isotope": "115In", "quadrupole_coupling_size_MHz": 177, "highest_NQR_line_MHz": 27.8}, "In4": {"Vzz_1e21_V_per_m2": -11.3, "asymmetry": 0.73, "Vzz_axis": "along b", "isotope": "115In", "quadrupole_coupling_size_MHz": 211, "highest_NQR_line_MHz": 33.6}, "In5": {"Vzz_1e21_V_per_m2": -9.98, "asymmetry": 0.44, "Vzz_axis": "towards a neighbouring Ag", "isotope": "115In", "quadrupole_coupling_size_MHz": 186, "highest_NQR_line_MHz": 30.5}}}, "structure": {"cell": {"a": 7.906, "b": 4.654, "c": 11.268, "beta": 90.71}, "sites": [["Ag", "1a", 0, 0, 0], ["Ag", "1c", 0, 0, 0.5], ["Ag", "1e", 0.5, 0.5, 0], ["Ag", "2m", 0.0256, 0, 0.7561], ["Ag", "2m", 0.337, 0, 0.6093], ["Ag", "2n", 0.16, 0.5, 0.89], ["Ag", "2n", 0.4796, 0.5, 0.7466], ["In", "1h", 0.5, 0.5, 0.5], ["In", "2m", 0.3051, 0, 0.3366], ["In", "2m", 0.3661, 0, 0.8852], ["In", "2n", 0.1199, 0.5, 0.6194], ["In", "2n", 0.1908, 0.5, 0.1501]], "relaxed_in": "r²SCAN", "starting_structure": "a guess, made by putting other elements into another crystal's structure, and relaxing or resizing it with learned potentials"}, "ground_state": {"method": "r²SCAN", "program": "dft", "energy_above_hull_meV_per_atom": 8, "magnetic_order": "none"}, "notes_on_the_results": {"notes": ["By Löwdin's projections, In1's p orbital along the axis of Vzz holds 0.88 electrons, and the two across it 0.72 each on average; In4's p orbital along the axis of Vzz holds 0.94 electrons, and the two across it 0.71 each on average; In5's p orbital along the axis of Vzz holds 0.87 electrons, and the two across it 0.69 each on average. These counts move charge from anions to cations, so they compare only between sites with like neighbours, and to about 0.03 electron. In our tests such counts followed large changes of a gradient, but not always those of about 10%.", "At Ag1, Ag2, Ag3, Ag4, Ag5, Ag6 and Ag7, a coarser mesh of k-points may change the gradient by up to a quarter, or by 0.04 × 10²¹ V/m² where it is small.", "Where the asymmetry is near 1, Vzz's sign and axis say little."]}, "run_times": {"this_property": ["r²SCAN single point with electric field gradients, 2 runs (20 atoms): 43 s (240 k-points) and 71 s (432 k-points) on 16 vCPUs (Intel Xeon).", "r²SCAN single point (20 atoms, 240 k-points): 28 s on 16 vCPUs (AMD EPYC).", "Together these used 38 vCPU-minutes."]}}